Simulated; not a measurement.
{"formula": "SrNi3Cu9", "space_group": "C2/m", "property": "optical response and colour of a metal", "method": {"name": "r²SCAN", "program": "dft", "known_error": "In our tests on 21 metals, its reflectance near 633 nm missed the measured one by 4 percentage points in the median, but by 19 to 28 in copper, TiN and AuAl₂, and in an earlier test by 38 in VN."}, "notes": ["The spectrum is that of independent particles, without local fields or spin–orbit coupling. The free electrons' damping isn't calculated, but taken as 0.1 eV. The transitions between bands are smeared by 0.1 eV, and their lifetimes, which would smooth peaks and dips, are left out.", "A reflectance is a flat surface's at normal incidence, and the colour is that of its mirror reflection in daylight. They and ε are means over polarisations. The film is free-standing and has that mean ε, and the sunlight is AM1.5G. The sphere is far smaller than the wavelength, and a value for a range is a mean over photon energy.", "r²SCAN puts the filled d bands of Cu too high, so any transitions from them begin too low, in a true metal by some tenths of an eV.", "The lowest plasmon is taken as the first energy at which ε₁ rises through zero with an ε₂ under 2, or under 5 if that zero is sharp. The strongest peak of energy loss can lie far higher. Over 8 eV ε₁ often grazes zero, so the plasmon can be many eV wide, and another zero could have counted. Its energy hasn't been tested against measurement."], "structure": {"cell": {"a": 4.759, "b": 12.002, "c": 6.354, "beta": 111.13}, "sites": [["Sr", "2a", 0, 0, 0], ["Ni", "2c", 0, 0, 0.5], ["Ni", "4e", 0.25, 0.25, 0], ["Cu", "2d", 0, 0.5, 0.5], ["Cu", "8j", 0.1175, 0.3808, 0.2358], ["Cu", "8j", 0.1671, 0.1784, 0.3536]], "relaxed_in": "r²SCAN", "starting_structure": "a calculated one from the Alexandria database"}, "values": {"unscreened_plasma_energy_of_free_electrons_eV": 4.2, "least_unscreened_plasma_energy_over_polarisations_eV": 3.96, "polarisation_of_plasmon_and_onset": "in the direction in which the crystal conducts best", "lowest_plasmon_eV": 8.62, "interband_onset_eV": null, "reflectance_percent": {"450 nm": 56, "550 nm": 58, "633 nm": 61, "650 nm": 61}, "permittivity_at_633_nm": {"ε1": -6.9, "ε2": 18}, "interband_ε2": {"0.5 eV": 82, "0.75 eV": 57, "1 eV": 40, "1.25 eV": 26, "1.5 eV": 22, "2 eV": 17, "3 eV": 11, "5 eV": 5.3}, "plasmonic_quality_−ε1/ε2_at_633_nm": 0.39, "colour_CIELAB": {"L*": 81, "a*": 1, "b*": 2, "C*": 3}, "sunlight_absorbed_by_an_opaque_piece_percent": 35, "daylight_through_a_10_nm_film_percent": 27, "width_of_hyperbolic_range_eV": 0.0, "absorption_of_a_small_sphere_in_water_um2_per_um3": {"400 to 700 nm": 19, "700 to 1350 nm": 5.0}, "mean_interband_ε2_from_800_to_2500_nm": 42}, "ground_state": {"method": "r²SCAN", "program": "dft", "energy_above_hull_meV_per_atom": 53, "magnetic_order": "none"}, "notes_on_the_results": {"notes": ["The free electrons' plasma energy is 4.20 eV (4.6 nearly perpendicular to the bc plane, 4.0 along b and 4.0 at 5° from c). The plasmon is given for light polarised in the direction in which the crystal conducts best. With the transitions between bands, the lowest plasmon lies at 8.62 eV, where that polarisation's ε₁ rises through zero and ε₂, with the free electrons' part, is 1.9.", "For light polarised in the direction in which the crystal conducts best, the ε₂ of the transitions between bands is already over 1 at 0.3 eV, the lowest energy that is looked at, so no onset is given. A clear window, in which it stays under 1 just above the plasmon, is looked for only where the plasmon lies under 5 eV.", "At 633 nm, depending on the polarisation, the reflectance runs from 59 to 62%, a contrast of 3 points.", "The absorption of a small sphere of it in water has no strong, clear peak between 0.5 and 5 eV, but rises to 97 μm² per μm³ by 5 eV. The sphere's plasmon needs ε₁ near −3.5 and a small ε₂."]}, "run_times": {"this_property": ["r²SCAN single point with independent-particle optics (13 atoms, 375 k-points, 193 bands, k·p interpolation between the k-points): 1.8 min on 16 vCPUs (AMD EPYC)."]}}